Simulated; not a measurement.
{"property": "hyperfine couplings of a paramagnetic defect, as ESR and ENDOR would see them", "host": "4H-SiC", "formula": "SiC", "defect": "Al on a site of Si next to an interstitial H", "symbol": "Al_Si–H_i", "charge": -1, "spin_S": "1/2", "lies_on": "the quasi-cubic site of Si", "method": "Every coupling is calculated by DFT, and not measured, in the plane-wave PAW program VASP 6.6.1 (a patched build), with the tensors as in Szász, Hornos, Marsman and Gali (Phys. Rev. B 88, 075202). Each is under its method's name: the screened hybrid HSE06; DD-PBE0, an unscreened hybrid with a share of 1/ε∞ = 0.151 of exact exchange (with ε∞ from r²SCAN in our DFT code); the meta-GGA r²SCAN; or the GGA PBEsol. With less exact exchange a trapped carrier tends to spread further. The cell has 160 sites, on r²SCAN's lattice from our DFT code, with the Γ point alone, a cutoff of 400 eV and the PAW files Al_GW, C, H and Si_GW. The starting structure and the spin came from an earlier search over sites, shapes and spins, in r²SCAN and HSE06 in our DFT code. HSE06 relaxed it at that spin, aiming at forces under 0.05 eV/Å. Each method was then made self-consistent at that one structure and spin, from HSE06's orbitals. To show the one k-point's error, which is probably smaller in the hybrids, PBEsol was also run on a 2×2×2 Monkhorst–Pack mesh. The contact term includes VASP's perturbative term for the core's polarisation at C, which VASP finds with a GGA's potential in every method. It leaves out the frozen core's polarisation at Al and Si. The calculation is scalar-relativistic, with no spin–orbit coupling, and so has no g shift and no orbital term. It has no vibrations either. Nuclear spins, moments and abundances are from EasySpin's table, after Stone (IAEA INDC(NDS)-0658 and 0650).", "lab_check": "For nuclei other than transition-metal guests' own, the method passed its check against 73 measured couplings of 45 centres: HSE06's median error in a coupling's size was 7%, with 65 within 30%. DD-PBE0's was 7%, r²SCAN's 10% and PBEsol's 19%. HSE06's median error in 16 measured quadrupole couplings' sizes was 8%, and 58 of 71 centres had the point group of their source's model. Signs weren't checked, and many of the measured values were read from abstracts or from others' tables. Another 8 measured centres have no finished calculation.", "known_error": "In tests in HSE06 on a few centres, the largest coupling of the atom with the most spin changed by up to 7% in a cell twice as large (5 centres, in SiC, AlN, Si₃N₄ and HfO₂), by up to 3% with a higher cutoff and finer grids (9 centres), and by under 1% when relaxed further (10). In the first two of those tests, weaker couplings changed by up to 11% and 6%. All of those were at the Γ point. For five more centres in smaller cells of InGaZnO₄, In₂O₃ and ZnO, three of them at a mean-value point, the higher cutoff and finer grids changed none by over 4%. In narrower gaps the spin reaches further, and the errors are larger: for Se⁺ in Si, in PBEsol, 512 sites on a mesh changed the nearest Si's coupling by about 20%, and a weaker one by over a factor of two. Each PAW file was tested on a few small radicals or free ions, against all-electron X2C in PySCF in the same functional, with the coupling's operator by our own code. Each isotope below has VASP's error in a for the worst test with s-like spin, and for the worst with pure p or d spin, whose a comes from polarisation alone, where there was such a test. Those errors are percentages of the all-electron HSE06 value, and a positive one lies on the side away from zero. With p or d spin, much of r²SCAN's and PBEsol's difference from HSE06 in a is this error in the core's treatment, so b and the atoms' spins compare the functionals more fairly. The field gradients weren't tested in that way. Quadrupole couplings of B, Zn, Ga, Ge and In may be somewhat off. Searching 61 defects again, with three times the random moves, found a lower state at 7 of their 183 stable charges (4%).", "definitions": "Couplings are for H = S·A·I, with the state's whole spin S, and include the sign of the isotope's magnetic moment. The isotropic part a is the contact term. The axial part b is half of the dipolar principal value of largest size, so an axial tensor has a + 2b along its axis and a − b across it. At g = 2, 28.0 MHz splits a line by 1 mT. Vzz is the electric field gradient's principal value of largest size, and η is |Vxx − Vyy|/|Vzz|. In the methods other than HSE06, b and Vzz are from the principal values whose axes lie nearest to HSE06's. An atom's spin is the net spin, in electrons, of all the space that is nearer to it than to any other atom, so a vacancy's is shared among its neighbours. The parts by angular momentum are those within its PAW sphere, which misses much of a diffuse orbital and can take in some of a neighbour's. Places are in Å from the defect's middle. They and the axes are in the Cartesian frame of the primitive cell below. A small v is a vacancy.", "notes": ["In the search this charge was never the lowest, at any Fermi level in the gap, so it would be seen only out of equilibrium, as after light or irradiation.", "The quadrupole coupling of Al may be somewhat too small, through its PAW file."], "structure_in_HSE06": {"in_words": "One Al lies on a 4-fold site of Si, with 4 C at 1.97 to 1.99 Å and 1 H at 2.38 Å. One H lies between the sites, with 3 Si at 1.94 to 2.02 Å and 4 C at 2.06 to 2.30 Å. Those two atoms are 2.38 Å apart.", "atoms_as_element_x_y_z_spin": ["Al 0.74 -0.43 0.83 0.01", "H -0.74 0.43 -0.83 0.48", "Si -0.81 -1.31 -1.69 0.01", "Si 0.73 1.36 -1.69 0.01", "C 2.35 -1.36 0.16 0.00", "C 0.74 -0.43 2.81 0.00", "C 0.74 1.45 0.17 0.05", "C -0.89 -1.36 0.17 0.05", "Si -2.32 1.34 -1.70 0.01", "C -2.35 1.35 0.21 0.03", "C 0.75 -0.43 -2.34 0.03", "C -2.36 -0.43 -2.35 0.03", "C -0.81 2.26 -2.35 0.03", "Si -0.79 2.25 0.82 0.00", "Si -2.35 -0.44 0.82 0.00"]}, "spin_on_all_atoms_by_element": {"HSE06": {"Al": 0.01, "C": 0.34, "H": 0.48, "Si": 0.17}, "DD-PBE0": {"Al": 0.01, "C": 0.35, "H": 0.46, "Si": 0.18}, "r²SCAN": {"Al": 0.01, "C": 0.36, "H": 0.47, "Si": 0.17}, "PBEsol": {"Al": 0.01, "C": 0.37, "H": 0.42, "Si": 0.21}, "PBEsol on the mesh": {"Al": 0.01, "C": 0.38, "H": 0.41, "Si": 0.2}}, "isotopes": {"¹H": {"I": "1/2", "γ/2π_MHz/T": 42.577, "natural_abundance_percent": 99.9885, "tests_on_radicals": {"with s-like spin": {"all_electron_a_in_HSE06_MHz": 1440, "VASP's_error_percent": {"HSE06": 0, "r²SCAN": 1, "PBEsol": 0}}}}, "²⁷Al": {"I": "5/2", "γ/2π_MHz/T": 11.103, "Q_barn": 0.1466, "natural_abundance_percent": 100.0, "tests_on_radicals": {"with s-like spin": {"all_electron_a_in_HSE06_MHz": 640, "VASP's_error_percent": {"HSE06": -1, "r²SCAN": -5, "PBEsol": 0}}, "with pure p spin": {"all_electron_a_in_HSE06_MHz": -118, "VASP's_error_percent": {"HSE06": 4, "r²SCAN": 11, "PBEsol": -4}}, "VASP's_error_in_b_in_HSE06_percent": 0}}, "²⁹Si": {"I": "1/2", "γ/2π_MHz/T": -8.465, "natural_abundance_percent": 4.6832, "tests_on_radicals": {"with s-like spin": {"all_electron_a_in_HSE06_MHz": -416, "VASP's_error_percent": {"HSE06": 1, "r²SCAN": -5, "PBEsol": 2}}, "with pure p spin": {"all_electron_a_in_HSE06_MHz": -145, "VASP's_error_percent": {"HSE06": 3, "r²SCAN": -15, "PBEsol": 8}}, "VASP's_error_in_b_in_HSE06_percent": -1}}, "¹³C": {"I": "1/2", "γ/2π_MHz/T": 10.708, "natural_abundance_percent": 1.07, "tests_on_radicals": {"with s-like spin": {"all_electron_a_in_HSE06_MHz": 288, "VASP's_error_percent": {"HSE06": 1, "r²SCAN": 9, "PBEsol": 5}}, "with pure p spin": {"all_electron_a_in_HSE06_MHz": 83.2, "VASP's_error_percent": {"HSE06": 5, "r²SCAN": 40, "PBEsol": 19}}, "VASP's_error_in_b_in_HSE06_percent": 3}}}, "about_the_shells": "No symmetry was imposed on the runs. The approximate point group has those of the crystal's operations that keep the nearby atoms within 0.07 Å (0.2 Å in a flexible network, if its bonds match), and the main spins and their couplings within 15%, in HSE06 or on a mesh if one was run. Spins and tensors are averaged over it, since the supercell and its k-point often have less symmetry than the defect. Where they split like nuclei by more than that, the group found is too low. A shell is the nuclei of one element that lie about as far from the defect's middle and whose principal values match within about 5% of the largest, by symmetry or by chance. Its values are their mean, and its place, neighbours and axis are those of one of them. Only the defect's own atoms, those with the most spin and the most strongly coupled are given, and none that lies nearly as close to the defect's image in the next cell. The values are for one frozen structure, whose spin can be gathered on fewer atoms than ESR finds. A real centre that hops or tunnels between like distortions shows their average, and one on another of the host's sites may differ.", "approximate_point_group": "Cs", "shells": [{"nucleus": "¹H", "count": 1, "role": "the defect's own and the one with the most spin in HSE06", "place_Å": "-0.74 0.43 -0.83", "neighbours": "3 Si at 1.94 to 2.02 Å and 3 C at 2.06 to 2.12 Å", "spin_on_each_atom": {"HSE06": 0.481, "DD-PBE0": 0.462, "r²SCAN": 0.466, "PBEsol": 0.417, "PBEsol on the mesh": 0.414}, "spin_in_its_sphere_in_HSE06": {"s": 0.27, "p": 0.002}, "isotropic_a_MHz": {"HSE06": 1034, "DD-PBE0": 994, "r²SCAN": 1039, "PBEsol": 866, "PBEsol on the mesh": 863}, "axial_b_MHz": {"HSE06": 0.87, "DD-PBE0": 0.82, "r²SCAN": 1.0, "PBEsol": 0.6, "PBEsol on the mesh": 0.51}, "principal_values_in_HSE06_MHz": [1036, 1034, 1033]}, {"nucleus": "²⁷Al", "count": 1, "role": "the defect's own", "place_Å": "0.74 -0.43 0.83", "from_the_nearest_atom_with_the_most_spin_Å": 2.38, "neighbours": "4 C at 1.97 to 1.99 Å", "spin_on_each_atom": {"HSE06": 0.007, "DD-PBE0": 0.008, "r²SCAN": 0.007, "PBEsol": 0.009, "PBEsol on the mesh": 0.008}, "spin_in_its_sphere_in_HSE06": {"s": 0.003, "p": 0.003}, "isotropic_a_MHz": {"HSE06": 26.9, "DD-PBE0": 27.4, "r²SCAN": 28.2, "PBEsol": 27.7, "PBEsol on the mesh": 24.4}, "axial_b_MHz": {"HSE06": 1.9, "DD-PBE0": 1.96, "r²SCAN": 1.94, "PBEsol": 2.12, "PBEsol on the mesh": 1.95}, "principal_values_in_HSE06_MHz": [30.7, 25.2, 24.8], "axis_of_b_in_HSE06": "0.67 -0.39 0.63", "quadrupole_coupling_eQVzz/h_MHz": {"HSE06": -1.24, "DD-PBE0": -1.25, "r²SCAN": -1.25, "PBEsol": -1.27, "PBEsol on the mesh": -1.1}, "η_in_HSE06": 0.47}, {"nucleus": "²⁹Si", "count": 2, "place_Å": "2.27 2.25 0.82", "from_the_nearest_atom_with_the_most_spin_Å": 3.89, "neighbours": "4 C at 1.85 to 1.90 Å", "spin_on_each_atom": {"HSE06": 0.022, "DD-PBE0": 0.022, "r²SCAN": 0.023, "PBEsol": 0.022, "PBEsol on the mesh": 0.021}, "spin_in_its_sphere_in_HSE06": {"s": 0.004, "p": 0.013, "d": 0.001}, "isotropic_a_MHz": {"HSE06": -40.6, "DD-PBE0": -40.4, "r²SCAN": -44.2, "PBEsol": -40.3, "PBEsol on the mesh": -38.6}, "axial_b_MHz": {"HSE06": -4.47, "DD-PBE0": -4.45, "r²SCAN": -4.64, "PBEsol": -4.24, "PBEsol on the mesh": -4.18}, "principal_values_in_HSE06_MHz": [-49.6, -36.3, -36.1], "axis_of_b_in_HSE06": "0.84 0.43 0.34"}, {"nucleus": "¹³C", "count": 2, "place_Å": "0.74 1.45 0.17", "from_the_nearest_atom_with_the_most_spin_Å": 2.06, "neighbours": "3 Si at 1.85 to 1.87 Å, 1 Al at 1.99 Å and 1 H at 2.06 Å", "spin_on_each_atom": {"HSE06": 0.052, "DD-PBE0": 0.052, "r²SCAN": 0.054, "PBEsol": 0.053, "PBEsol on the mesh": 0.051}, "spin_in_its_sphere_in_HSE06": {"s": 0.005, "p": 0.025}, "isotropic_a_MHz": {"HSE06": 36.1, "DD-PBE0": 34.5, "r²SCAN": 40.4, "PBEsol": 31.3, "PBEsol on the mesh": 29.6}, "core's_part_of_a_in_HSE06_MHz": -4.43, "axial_b_MHz": {"HSE06": 5.29, "DD-PBE0": 5.33, "r²SCAN": 5.67, "PBEsol": 5.22, "PBEsol on the mesh": 5.07}, "principal_values_in_HSE06_MHz": [46.6, 30.8, 30.7], "axis_of_b_in_HSE06": "0.53 0.60 0.60"}, {"nucleus": "²⁹Si", "count": 1, "place_Å": "-3.88 2.24 0.82", "from_the_nearest_atom_with_the_most_spin_Å": 3.98, "neighbours": "4 C at 1.88 to 1.89 Å", "spin_on_each_atom": {"HSE06": 0.015, "DD-PBE0": 0.016, "r²SCAN": 0.016, "PBEsol": 0.016, "PBEsol on the mesh": 0.015}, "spin_in_its_sphere_in_HSE06": {"s": 0.003, "p": 0.008, "d": 0.001}, "isotropic_a_MHz": {"HSE06": -30.3, "DD-PBE0": -30.7, "r²SCAN": -33.1, "PBEsol": -31.9, "PBEsol on the mesh": -26.2}, "axial_b_MHz": {"HSE06": -2.94, "DD-PBE0": -2.93, "r²SCAN": -2.99, "PBEsol": -2.82, "PBEsol on the mesh": -2.83}, "principal_values_in_HSE06_MHz": [-36.2, -27.5, -27.3], "axis_of_b_in_HSE06": "0.83 -0.48 -0.29"}, {"nucleus": "²⁹Si", "count": 2, "place_Å": "0.73 1.36 -1.69", "from_the_nearest_atom_with_the_most_spin_Å": 1.94, "neighbours": "4 C at 1.87 to 1.91 Å and 1 H at 1.94 Å", "spin_on_each_atom": {"HSE06": 0.015, "DD-PBE0": 0.016, "r²SCAN": 0.013, "PBEsol": 0.019, "PBEsol on the mesh": 0.019}, "spin_in_its_sphere_in_HSE06": {"s": 0.003, "p": -0.004, "d": 0.013}, "isotropic_a_MHz": {"HSE06": -30.8, "DD-PBE0": -32.8, "r²SCAN": -31.5, "PBEsol": -36.8, "PBEsol on the mesh": -37.9}, "axial_b_MHz": {"HSE06": 0.56, "DD-PBE0": 0.41, "r²SCAN": 0.88, "PBEsol": -0.31, "PBEsol on the mesh": -0.29}, "principal_values_in_HSE06_MHz": [-31.6, -31.1, -29.7], "axis_of_b_in_HSE06": "0.67 0.44 -0.60"}, {"nucleus": "²⁹Si", "count": 1, "place_Å": "-2.32 1.34 -1.70", "from_the_nearest_atom_with_the_most_spin_Å": 2.02, "neighbours": "4 C at 1.89 to 1.91 Å and 1 H at 2.02 Å", "spin_on_each_atom": {"HSE06": 0.015, "DD-PBE0": 0.016, "r²SCAN": 0.013, "PBEsol": 0.019, "PBEsol on the mesh": 0.018}, "spin_in_its_sphere_in_HSE06": {"s": 0.003, "p": -0.004, "d": 0.011}, "isotropic_a_MHz": {"HSE06": -28.9, "DD-PBE0": -31.1, "r²SCAN": -27.6, "PBEsol": -36.5, "PBEsol on the mesh": -32.0}, "axial_b_MHz": {"HSE06": 0.44, "DD-PBE0": 0.34, "r²SCAN": 0.73, "PBEsol": 0.2, "PBEsol on the mesh": 0.17}, "principal_values_in_HSE06_MHz": [-29.6, -29.1, -28.0], "axis_of_b_in_HSE06": "0.61 -0.35 0.71"}, {"nucleus": "¹³C", "count": 1, "place_Å": "0.75 -0.43 -2.34", "from_the_nearest_atom_with_the_most_spin_Å": 2.3, "neighbours": "4 Si at 1.88 to 1.91 Å", "spin_on_each_atom": {"HSE06": 0.034, "DD-PBE0": 0.034, "r²SCAN": 0.035, "PBEsol": 0.033, "PBEsol on the mesh": 0.036}, "spin_in_its_sphere_in_HSE06": {"s": 0.003, "p": 0.017}, "isotropic_a_MHz": {"HSE06": 17.5, "DD-PBE0": 16.9, "r²SCAN": 19.8, "PBEsol": 16.0, "PBEsol on the mesh": 13.7}, "core's_part_of_a_in_HSE06_MHz": -3.06, "axial_b_MHz": {"HSE06": 3.84, "DD-PBE0": 3.74, "r²SCAN": 4.0, "PBEsol": 3.39, "PBEsol on the mesh": 3.79}, "principal_values_in_HSE06_MHz": [25.2, 13.8, 13.6], "axis_of_b_in_HSE06": "0.71 -0.41 -0.58"}], "agreement_between_methods": {"about": "Each is against HSE06. The overlap is 1 − Σ|s − s′|/Σ(|s| + |s′|) over all atoms, and is 1 where their spins are the same. The counts and the mean are over the shells above that have a principal value of 5 MHz or more in HSE06, and the mean is of the changes' sizes, in the principal value whose axis lies nearest to that of HSE06's largest.", "DD-PBE0": {"overlap_of_the_atoms'_spins": 0.98, "shells_with_the_same_sign_of_a": "8 of 8", "same_strongest_shell": true, "mean_change_in_the_largest_principal_value_percent": 3}, "r²SCAN": {"overlap_of_the_atoms'_spins": 0.98, "shells_with_the_same_sign_of_a": "8 of 8", "same_strongest_shell": true, "mean_change_in_the_largest_principal_value_percent": 6}, "PBEsol": {"overlap_of_the_atoms'_spins": 0.93, "shells_with_the_same_sign_of_a": "8 of 8", "same_strongest_shell": true, "mean_change_in_the_largest_principal_value_percent": 11}}, "host_crystal": {"space_group": "P6_3mc", "primitive_cell_Å": ["3.0779 0.0000 0.0000", "-1.5390 2.6655 0.0000", "0.0000 0.0000 10.0772"], "supercell_matrix": [[0, 4, 0], [2, -1, -1], [-5, -2, 0]], "nearest_image_Å": 12.3}, "run_times": ["a rough start in PBEsol or PBEsol+U, an HSE06 relaxation, and the couplings in HSE06 and then in the three other methods, and in PBEsol on a mesh, in VASP (161 atoms): 2,747 s on 16 vCPUs (AMD EPYC)."]}